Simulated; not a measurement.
{"formula": "ScZnAl", "space_group": "Imma", "property": "electric field gradients and quadrupole couplings", "method": {"name": "r²SCAN", "program": "dft", "known_error": "In our tests on 74 crystals, 83 quadrupole couplings of various elements lay typically 10% from the measured ones, and within 25% four times in five, though small ones can be far off."}, "notes": ["The gradients are for atoms at rest. Vzz is the tensor's principal value of largest size. A coupling is the size of eQVzz/h, for the isotope's tabulated quadrupole moment Q (Stone, IAEA, INDC(NDS)-0833, 2021)."], "caution": "Some of these results are doubtful; see the notes after them.", "structure": {"cell": {"a": 5.22, "b": 5.329, "c": 7.423}, "sites": [["Sc", "4e", 0, 0.25, 0.6256], ["Zn", "4c", 0.25, 0.25, 0.25], ["Al", "4a", 0, 0, 0]], "relaxed_in": "r²SCAN", "starting_structure": "a calculated one from the Alexandria database"}, "values": {"sites": {"Sc": {"Vzz_1e21_V_per_m2": -0.18, "asymmetry": 0.27, "isotope": "45Sc", "quadrupole_coupling_size_MHz": 0.942, "highest_NQR_line_MHz": 0.2}, "Zn": {"Vzz_1e21_V_per_m2": 1.94, "asymmetry": 0.01, "isotope": "67Zn", "quadrupole_coupling_size_MHz": 5.71, "highest_NQR_line_MHz": 1.71}, "Al": {"Vzz_1e21_V_per_m2": 1.27, "asymmetry": 0.13, "Vzz_axis": "at 32° to its shortest bond (to Zn)", "isotope": "27Al", "quadrupole_coupling_size_MHz": 4.49, "highest_NQR_line_MHz": 1.34}}}, "ground_state": {"method": "r²SCAN", "program": "dft", "energy_above_hull_meV_per_atom": 15, "magnetic_order": "none"}, "notes_on_the_results": {"notes": ["Among the atoms of Al, Vzz lies along 2 different directions.", "By Löwdin's projections, Al's p orbital along the axis of Vzz holds 0.93 electrons, and the two across it 1.03 each on average. These counts move charge from anions to cations, so they compare only between sites with like neighbours, and to about 0.03 electron. In our tests an imbalance of under 0.2 electron followed the gradient poorly.", "At Sc and Zn, a coarser mesh of k-points may change the gradient by up to a quarter, or by 0.04 × 10²¹ V/m² where it is small.", "The remaining notes are on the crystal's structure and ground state.", "The crystal lies 15 meV per atom above another structure of this formula, one from our own calculations in space group P6_3mc."]}, "run_times": {"this_property": ["r²SCAN single point with electric field gradients (6 atoms, 16×16×16 k-mesh): 13 s on 16 vCPUs (AMD EPYC).", "r²SCAN single point with electric field gradients (6 atoms, 12×12×12 k-mesh): 19 s on 4 vCPUs (AMD EPYC).", "r²SCAN single point (6 atoms, 10×10×10 k-mesh): 18 s on 4 vCPUs (AMD EPYC).", "Together these used 5.9 vCPU-minutes."]}}